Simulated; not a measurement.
{"formula": "CuV2S4", "space_group": "Fd-3m", "property": "sound speeds, the Debye temperature, and rough estimates of the thermal conductivity", "method": {"name": "Christoffel's equation for sound, starting from the crystal as relaxed in r²SCAN+D3", "program": "dft", "in_general": "The elastic constants, from strained cells in the ground state's own method, give the speeds and the Debye temperature. Cahill's model gives the conductivity of a glass, and Slack's formula a rough one for the crystal, with no scattering calculated and the anharmonicity guessed from Poisson's ratio. In our test on 51 measured crystals, with r²SCAN's elastic constants, Slack's was typically off by a factor of 2.6, either way. The ground state's own program gives the stresses. Our own scripts fit the elastic constants to them, and apply the published formulas.", "caveats": ["The ground state's runs didn't search the filling of the open d or f shell, so a state of lower energy, perhaps with a gap, may have been missed."]}, "caution": "Some of these results are doubtful; see the notes after them.", "structure": {"origin_choice": 2, "cell": {"a": 9.798}, "sites": [["Cu", "8a", 0.125, 0.125, 0.125], ["V", "16d", 0.5, 0.5, 0.5], ["S", "32e", 0.2555, 0.2555, 0.2555]], "relaxed_in": "r²SCAN+D3", "starting_structure": "a calculated one from the Materials Project"}, "values": {"longitudinal_sound_speed_of_a_polycrystal_in_km/s": null, "shear_sound_speed_of_a_polycrystal_in_km/s": null, "Debye_mean_of_the_sound_speeds_in_km/s": null, "highest_sound_speed_in_any_direction_in_km/s": null, "lowest_sound_speed_in_any_direction_in_km/s": null, "acoustic_impedance_of_a_polycrystal_in_MRayl": null, "Debye_temperature_from_the_elastic_constants_in_K": null, "least_lattice_thermal_conductivity_at_300_K_by_Cahill's_model_in_W/(m_K)": null, "lattice_thermal_conductivity_at_300_K_by_Slack's_formula_in_W/(m_K)": null}, "notes_on_the_results": {"notes": ["Sound, from the elastic constants by the DFT code's r²SCAN+D3: not settled. A strained cell lies 1.2 meV per atom lower than it would if its stress were linear in the strain, so the stresses give no reliable elastic constants. That can happen where a strain lets an open shell's orbitals or spins settle into another state, or where the crystal is near an instability."]}, "run_times": {"this_calculation": ["r²SCAN+D3 relaxation in a fixed cell for the elastic constants, 3 runs (14 atoms, 10×10×10 k-mesh, spin-polarised): from 50 s (2 steps) to 8.3 min (6 steps) on 16 vCPUs, summing to 14 min."]}}